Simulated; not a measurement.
{"formula": "BaCr2AsO10", "space_group": "P-1", "property": "spin–orbit splittings at the band edges", "method": {"name": "r²SCAN with spin–orbit coupling", "program": "dft", "known_error": "In our tests on 11 semiconductors with no atom heavier than tellurium, r²SCAN's split-off energies were typically 5% under the measured ones (in Carrier and Wei, arXiv:cond-mat/0403409), while its gaps are usually too narrow, and its spin splittings have had only one test against measurement (Sakano et al., arXiv:1205.3005)."}, "notes": ["The bands, and so the gap, were made self-consistent with spin–orbit coupling, with no atom moved.", "The crystal has an inversion, which with time reversal keeps every level twofold, so no band's spins are split.", "Coordinates of k are in the reciprocal axes of the conventional cell.", "The remaining notes are on the crystal's structure and ground state.", "In a chromate or an alkali metal's vanadate, the gap in r²SCAN can be too wide, as four were by 15 to 23% in our tests."], "caution": "The crystal's structure or ground state is in some doubt; see the notes after the results.", "structure": {"cell": {"a": 7.413, "b": 7.959, "c": 8.327, "alpha": 119.79, "beta": 92.47, "gamma": 100.44}, "sites": [["Ba", "2i", 0.2189, 0.3435, 0.2911], ["Cr", "2i", 0.0791, 0.7745, 0.201], ["Cr", "2i", 0.2935, 0.8912, 0.7466], ["As", "2i", 0.3542, 0.2841, 0.7235], ["O", "2i", 0.0406, 0.6964, 0.9822], ["O", "2i", 0.1306, 0.3055, 0.7285], ["O", "2i", 0.1437, 0.0134, 0.3202], ["O", "2i", 0.1429, 0.6898, 0.5958], ["O", "2i", 0.2323, 0.6784, 0.2433], ["O", "2i", 0.2004, 0.0184, 0.9248], ["O", "2i", 0.3638, 0.0451, 0.6463], ["O", "2i", 0.4582, 0.3947, 0.9644], ["O", "2i", 0.4479, 0.3875, 0.6111], ["O", "2i", 0.4725, 0.8372, 0.8031]], "relaxed_in": "r²SCAN", "starting_structure": "a calculated one from the Alexandria database"}, "values": {"r²SCAN_gap_without_the_coupling_eV": 2.85, "r²SCAN_gap_with_the_coupling_eV": 2.85, "valence_top_at": "near k = (0.08, 0.08, −0.17)", "conduction_bottom_at": "near k = (0.42, 0.17, 0)", "valence_spin_splitting_meV": 0, "valence_spin_splitting_coefficient_α_eV_Å": 0, "conduction_spin_splitting_meV": 0, "conduction_spin_splitting_coefficient_α_eV_Å": 0}, "ground_state": {"method": "r²SCAN", "program": "dft", "energy_above_hull_meV_per_atom": 57, "magnetic_order": "none"}, "notes_on_the_results": {"notes": ["Without the coupling, neither edge is a threefold level that lies clear of the other bands, so no split-off energy is given.", "The remaining notes are on the crystal's structure and ground state.", "The crystal's relaxation moved far from the starting structure."]}, "run_times": {"this_property": ["r²SCAN+SOC single point with band energies (28 atoms, 3×3×3 k-mesh, with a search for the band edges over many further k-points): 32 s on 16 vCPUs (AMD EPYC)."]}}